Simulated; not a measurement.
{"formula": "Sr6Bi3As", "space_group": "P2_1/c", "property": "refractive index and optical absorption", "method": {"name": "r²SCAN with spin–orbit coupling, by independent particles, with the shift that would give HSE06's gap without the coupling, and without excitons, local fields or phonons", "program": "dft", "known_error": "In our tests it missed 15 measured gaps of compounds of Tl, Pb or Bi by 0.4 eV on average, mostly too low, and eight refractive indices were 4% too high."}, "notes": ["Each transition is smeared by 0.1 eV, which limits how well an onset is placed.", "The remaining notes are on the crystal's structure and ground state.", "The ground state's two gaps alone don't show whether spin–orbit coupling has inverted the bands.", "Without spin–orbit coupling, the gap in r²SCAN+rVV10 of a compound of Pb, Bi or Po can be far wider than the real one, as it is in PbTe and Bi₂Te₃.", "With spin–orbit coupling a gap in r²SCAN+rVV10 is usually too narrow, unless the bands are inverted, so it needn't be nearer the real one than the gap without."], "caution": "Some of these results are doubtful; see the notes after them.", "values": {"refractive_index_at_long_wavelengths": 3.12, "electronic_permittivity": 9.7, "refractive_index_at_589_nm": 3.41, "refractive_index_at_589_nm_by_polarisation": {"along b": 3.27, "nearly perpendicular to the bc plane": 3.34, "at 5° from c": 3.62}, "birefringence_at_long_wavelengths": 0.096, "birefringence_at_589_nm": 0.351, "abbe_number": null, "onset_of_direct_absorption_at_1_per_μm_eV": 0.57, "onset_above_band_gap_eV": 0.0, "onset_of_direct_absorption_at_10_per_μm_eV": 1.59, "direct_absorption_at_589_nm_per_μm": 27, "efficiency_of_an_ideal_solar_cell_0.5_μm_thick_by_direct_absorption_percent": 15.3}, "structure": {"cell": {"a": 8.104, "b": 8.693, "c": 14.028, "beta": 124.89}, "sites": [["Sr", "4e", 0.1288, 0.1803, 0.4355], ["Sr", "4e", 0.2525, 0.6983, 0.4281], ["Sr", "4e", 0.4008, 0.0692, 0.2587], ["Bi", "2a", 0, 0, 0], ["Bi", "4e", 0.2222, 0.0788, 0.7477], ["As", "2d", 0.5, 0, 0.5]], "relaxed_in": "r²SCAN+rVV10", "starting_structure": "a calculated one from the Alexandria database"}, "ground_state": {"method": "r²SCAN+rVV10", "program": "dft", "energy_above_hull_meV_per_atom": 54, "magnetic_order": "none"}, "notes_on_the_results": {"notes": ["Every transition is moved up by 0.03 eV, which without the coupling would make the least direct gap 0.82 eV, as in HSE06. The coupling narrows r²SCAN's least direct gap by 0.25 eV, to 0.53 eV, which the shift makes 0.57 eV. It narrows r²SCAN's band gap by 0.25 eV, and the same change turns the 0.82 eV in HSE06 into 0.57 eV.", "Some polarisation reaches 1 per μm at 0.57 eV, but from 0.73 to 0.88 eV none does, and only at 0.90 eV do they all. The first polarisation lies at 10° from c and the last at 23° from c, 13° apart. In between, the strongest absorption falls back to 0.40 per μm, at 0.79 eV.", "Up to 8 eV, the mean ε₂, smoothed by 0.1 eV, has a peak of 11 at 3.0 eV.", "Light of 589 nm lies above the direct gap, so the index there is the real part of a complex one, which we haven't tested and which can change fast with the wavelength. The mean index doesn't rise from 656 nm to 486, where it is 3.59 and 3.10, so it has no Abbe number.", "Sunlight (AM1.5G) offers 64.0 mA/cm² above the band gap of 0.57 eV, of which a film 500 nm thick on a mirror, with no reflection at its front, absorbs 56.0. With only the radiative loss of a perfect absorber with that gap, a film's efficiency would be 15.3%.", "Without the coupling, by the same functional and shift, absorption would reach 1 per μm at 1.12 eV, which is 0.30 eV above its band gap of 0.82 eV; the spread between polarisations would be 0.34 eV; at 589 nm the absorption would be 21 per μm and the index 3.73; a film's efficiency would be 22.6%.", "A weaker band lies below the main absorption, and the onset at 1 per μm may be either's."]}, "run_times": {"this_property": ["r²SCAN single point (20 atoms, 12 k-points): 27 s on 4 vCPUs (Intel Xeon).", "r²SCAN single point (20 atoms, 60 k-points): 17 s on 16 vCPUs (Intel Xeon).", "r²SCAN single point with band energies, 2 runs (20 atoms, 36 k-points): 23 s (bands at 84 k-points) and 28 s (bands at 20 k-points) on 16 vCPUs.", "HSE06 single point with band energies (20 atoms, 12 k-points, bands at 7 k-points): 43 s on 32 vCPUs (Intel Xeon).", "r²SCAN+SOC single point with band energies (20 atoms, 24 k-points, with a search for the band edges over many further k-points): 30 s on 16 vCPUs (AMD EPYC).", "r²SCAN+SOC ground state and band symmetries (20 atoms, 4×4×4 k-mesh): 12 min on 16 vCPUs (Intel Xeon).", "r²SCAN+SOC single point with independent-particle optics (20 atoms, 24 k-points, 192-point k-mesh for the optics, 630 bands): 7.9 min on 16 vCPUs (AMD EPYC).", "r²SCAN single point with independent-particle optics, 2 runs (20 atoms, 315 bands): 48 s (48 k-points, 24-point k-mesh for the optics, k·p interpolation between the k-points) and 2.8 min (24 k-points, 192-point k-mesh for the optics) on 16 vCPUs.", "Together these used 7.1 vCPU-hours."]}}